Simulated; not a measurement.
{"series": "on bare GaAs(110): TiL₄ dissociates at its bond to L", "what_changes": "the ligand L", "about": "These values are gathered from the members' own records, and the series may have further members that aren't given here. A pair of members is compared in the methods that have both. The methods disagree on it if two put it in opposite orders, each by more than any stated margin, and it's otherwise too close to tell if one is within that margin. Signs are counted likewise. A percentage is null where the mean size is within the margin. Agreement between methods doesn't show that they're right.", "quantities": [{"quantity": "the adsorption energy, in eV", "methods_and_checks": ["Plane-wave PAW DFT on slabs in the DFT code, with no zero-point terms. A learned potential proposed the structures, r²SCAN+rVV10 converged them, and any other method is a single point on those. This sort of step missed our check against measurements. Against 2 measured activation energies of water's and methanol's sticking on Si(001), with zero-point terms added, r²SCAN+rVV10 was off by 0.45 eV on average (123% of their mean size), and too low in each. On the same structures the error was 0.27 eV (74%) in HSE06-D3(BJ), 0.33 eV (92%) in rev-vdW-DF2, 0.15 eV (40%) in RPBE. An apparent activation energy of sticking is only a rough measure of the saddle's energy from the gas. No precursor was checked. RPBE has no dispersion term, so can put a state that dispersion binds, as it does a large adsorbed molecule, far too high. The methods' agreement is therefore also counted without it."], "members": [{"member": "Cl", "r²SCAN+rVV10": -0.94, "HSE06-D3(BJ)": -1.25, "rev-vdW-DF2": -0.73, "RPBE": 0.43}, {"member": "NMe₂", "note": "Its own record lists a doubt. Its path starts with one bond already parted, for which no saddle was located.", "r²SCAN+rVV10": -1.6, "HSE06-D3(BJ)": -1.76, "rev-vdW-DF2": -1.06, "RPBE": 1.26}], "agreement": {"margin": 0.03, "all methods but RPBE": {"on_each_member's_sign": {"agree": 2, "disagree": 0}, "on_each_pair's_order": {"agree": 1, "disagree": 0}}, "all methods": {"on_each_member's_sign": {"agree": 0, "disagree": 2}, "on_each_pair's_order": {"agree": 0, "disagree": 1}}, "HSE06-D3(BJ) against r²SCAN+rVV10": {"on_each_member's_sign": {"agree": 2, "disagree": 0}, "on_each_pair's_order": {"agree": 1, "disagree": 0}, "mean_difference": -0.235, "mean_absolute_difference_as_percent_of_the_mean_size": 18.5, "mean_absolute_difference_in_changes_between_members_as_percent_of_their_mean_size": 22.7}, "rev-vdW-DF2 against r²SCAN+rVV10": {"on_each_member's_sign": {"agree": 2, "disagree": 0}, "on_each_pair's_order": {"agree": 1, "disagree": 0}, "mean_difference": 0.375, "mean_absolute_difference_as_percent_of_the_mean_size": 29.5, "mean_absolute_difference_in_changes_between_members_as_percent_of_their_mean_size": 50.0}, "RPBE against r²SCAN+rVV10": {"on_each_member's_sign": {"agree": 0, "disagree": 2}, "on_each_pair's_order": {"agree": 0, "disagree": 1}, "mean_difference": 2.12, "mean_absolute_difference_as_percent_of_the_mean_size": 166.5, "mean_absolute_difference_in_changes_between_members_as_percent_of_their_mean_size": 225.8}}}, {"quantity": "the reaction energy, in eV", "methods_and_checks": ["Plane-wave PAW DFT on slabs in the DFT code, with no zero-point terms. A learned potential proposed the structures, r²SCAN+rVV10 converged them, and any other method is a single point on those. This sort of step missed our check against measurements. Against 2 measured activation energies of water's and methanol's sticking on Si(001), with zero-point terms added, r²SCAN+rVV10 was off by 0.45 eV on average (123% of their mean size), and too low in each. On the same structures the error was 0.27 eV (74%) in HSE06-D3(BJ), 0.33 eV (92%) in rev-vdW-DF2, 0.15 eV (40%) in RPBE. An apparent activation energy of sticking is only a rough measure of the saddle's energy from the gas. No precursor was checked. RPBE has no dispersion term, so can put a state that dispersion binds, as it does a large adsorbed molecule, far too high. The methods' agreement is therefore also counted without it."], "members": [{"member": "Cl", "r²SCAN+rVV10": -1.05, "HSE06-D3(BJ)": -1.42, "rev-vdW-DF2": -0.81, "RPBE": 0.36}, {"member": "NMe₂", "note": "Its own record lists a doubt.", "r²SCAN+rVV10": -1.36, "HSE06-D3(BJ)": -1.66, "rev-vdW-DF2": -0.88, "RPBE": 1.3}], "agreement": {"margin": 0.03, "all methods but RPBE": {"on_each_member's_sign": {"agree": 2, "disagree": 0}, "on_each_pair's_order": {"agree": 1, "disagree": 0}}, "all methods": {"on_each_member's_sign": {"agree": 0, "disagree": 2}, "on_each_pair's_order": {"agree": 0, "disagree": 1}}, "HSE06-D3(BJ) against r²SCAN+rVV10": {"on_each_member's_sign": {"agree": 2, "disagree": 0}, "on_each_pair's_order": {"agree": 1, "disagree": 0}, "mean_difference": -0.335, "mean_absolute_difference_as_percent_of_the_mean_size": 27.8, "mean_absolute_difference_in_changes_between_members_as_percent_of_their_mean_size": 22.6}, "rev-vdW-DF2 against r²SCAN+rVV10": {"on_each_member's_sign": {"agree": 2, "disagree": 0}, "on_each_pair's_order": {"agree": 1, "disagree": 0}, "mean_difference": 0.36, "mean_absolute_difference_as_percent_of_the_mean_size": 29.9, "mean_absolute_difference_in_changes_between_members_as_percent_of_their_mean_size": 77.4}, "RPBE against r²SCAN+rVV10": {"on_each_member's_sign": {"agree": 0, "disagree": 2}, "on_each_pair's_order": {"agree": 0, "disagree": 1}, "mean_difference": 2.04, "mean_absolute_difference_as_percent_of_the_mean_size": 168.9, "mean_absolute_difference_in_changes_between_members_as_percent_of_their_mean_size": 403.2}}}]}